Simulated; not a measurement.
{"film": "amorphous In–Ga–Zn oxide (In:Ga:Zn = 1:4:1)", "defect": "an oxygen vacancy", "method": "Plane-wave PAW DFT in VASP 6.6.1, with the potentials In_d, Ga_d_GW, Zn, O and H, at 450 eV, in a periodic amorphous cell of about 72 metal atoms, made self-consistent at the one k-point (¼, ¼, ¼). Each run begins with a rough one in PBEsol, which in a charged cell gives a BRMIX warning, as it starts from neutral atoms. Every run is a single point at a structure that r²SCAN relaxed in our DFT code, in a cell that a learned potential had quenched. A defect's structure is a minimum from a search about one site. It needn't be the lowest there, nor its charge the stable one. The cell has one defect for about 100 O, and a uniform background cancels any charge. Its O are matched to the perfect film's by the least movement, which also names any vacant site, and a distance from the defect is from the nearest of that site and its H. r²SCAN and LAK are meta-GGAs, and HSE06 is a screened hybrid. A quadrupole coupling, as NMR sees it, is C_Q = eQV_zz/h, where V_zz is the largest principal value in size of the electric field gradient at the nucleus, with the atoms at rest and no spin. η is that tensor's asymmetry, from 0 to 1, and near 1 the sign of C_Q means little. Q is 2.85783 for ²H, −25.58 for ¹⁷O, 772 for ¹¹⁵In, 107 for ⁷¹Ga and 122 for ⁶⁷Zn, in mb (Pyykkö, Mol. Phys. 116, 1328, 2018), the last good to 8%. The cores are frozen, so their polarisation is left out. The atoms described are any H, any hydroxyl's O, the nearest metal to any H on metal and, where electrons are trapped, the nearby metal or pair of metals whose spheres gain most s electrons in r²SCAN. Beside an H, those must also match the metals that hold the electrons in our DFT code. If that leaves no O or no metal, the most changed one is added, which is that within 4 Å whose 1s level the defect moves most, up or down. In, Ga and Zn count as bonded to O within 2.65, 2.35 and 2.5 Å, and to H within 2.45, 2.2 and 2.25, and H to O within 1.3.", "film's_making": "The film is modelled by 8 cubic, periodic and stoichiometric cells of 174 atoms, with no surface and no hydrogen of their own. A learned potential cooled each from a melt, at 10 K/ps from 1,900 to 700 K, at no pressure. r²SCAN relaxed the cells to zero pressure, though a cube keeps a shear stress of about 1 GPa, and aged them: it put a vacancy (neutral, and +2) or a proton at each O, or a hydride beside each metal atom, relaxed, undid that and relaxed again, and kept any form that was over 0.04 eV lower with no O–O or metal–metal bond. A wider search can still find lower ones. A sputtered or ALD film isn't made so, and its structure may differ.", "known_errors": "Against PySCF's r²SCAN with all electrons in 11 small molecules, the gradients at In, Ga and Zn were on average 10 to 12% too small with the usual potentials, and 2 to 4% with semicore ones, which free the next s and p shells. With either they were about 4% too small at O, and 3% too large at H. In four cells of amorphous InGaZnO₄, semicore potentials raised In's by 10%, Ga's by 9% and Zn's by 4%. No value here is corrected for that. In five defects' cells with the usual potentials, a cutoff of 600 eV or four k-points moved an element's in r²SCAN by under 1% on average. No larger cell was tried, and no second code has repeated a film.", "lab_check": "Against seven measured couplings of Zn, Ga and O in crystalline oxides and hydroxides, r²SCAN's median miss was 20%, which misses our bar of 15%, LAK's 20% and HSE06's 18%. r²SCAN's were 20 to 26% too small at three Ga, 43% at the one Zn, and up to 17% too large at three O. With semicore potentials, which we tried afterwards, its median miss was 18%. We found none at In or H, or in a film.", "series": "Quadrupole couplings: oxygen vacancies in amorphous In–Ga–Zn oxide (In:Ga:Zn = 1:4:1)", "cell": {"name": "cell 8, site 82, from a later search", "atoms_with_no_defect": "In12 Ga48 Zn12 O102", "side_Å": 12.8, "film's_density_g/cm³": 5.53}, "charge": "+2", "metals_about_the_vacant_site_in_the_perfect_film": "Ga3", "atoms_within_4_Å_of_the_defect_or_described_below,_by_their_numbers_in_this_cell,_xyz_in_Å": "the vacant site: 0.00 0.00 0.00; O 87: 1.56 0.66 -0.52; Ga 16: 1.28 -0.51 -1.94; Ga 59: 2.51 0.83 1.04; O 92: -0.45 -2.38 1.50; O 83: -2.03 -0.34 -2.01; O 127: -0.69 0.07 2.81; O 120: 2.00 -1.98 -0.80; O 152: 0.34 1.19 -2.65; O 132: -1.32 2.28 1.29; Ga 33: -2.19 0.51 1.88; Ga 42: 1.73 2.36 -1.24; O 167: 2.33 -0.75 2.06; Ga 40: -1.49 1.21 -2.73; Ga 35: 1.35 -2.27 2.09; O 135: -3.37 0.35 0.47; O 107: 0.50 -1.96 -2.89; O 104: 1.76 1.94 2.38; Ga 47: -0.99 3.42 -0.14; Ga 26: -3.39 -1.06 -0.73; O 161: 0.76 3.69 -0.40; Ga 49: 0.38 1.41 3.49; O 166: -1.79 2.89 -1.76; O 105: -2.51 -2.72 -1.08; Ga 37: -1.16 -1.84 3.33; In 2: -1.56 -2.28 -2.88", "about_this_form": ["The film doesn't go back once this defect is undone, so its changes include a lasting rearrangement."], "nuclei": [{"nucleus": "¹⁷O of atom 166", "is": "the most changed O within 4 Å", "neighbours_(and_how_many_O_each_metal_has)": "Ga at 1.89 Å (4 O), Ga at 1.96 Å (4 O), Ga at 1.98 Å (4 O), Zn at 2.19 Å (4 O)", "from_the_defect_Å": 3.83, "in_the_perfect_film": "Ga at 1.84 Å (4 O), Ga at 1.89 Å (4 O), Ga at 1.90 Å (4 O)", "moved_from_there_Å": 0.23, "in_the_perfect_film_in_r²SCAN": {"C_Q_MHz": 6.25, "η": 0.17}, "C_Q_MHz": {"r²SCAN": 3.44, "LAK": 3.33, "HSE06": 3.51}, "η": {"r²SCAN": 0.34, "LAK": 0.32, "HSE06": 0.37}}, {"nucleus": "⁷¹Ga of atom 40", "is": "the most changed metal within 4 Å", "neighbours": "O at 1.80, 1.83, 1.88 and 1.96 Å; nearest metal Ga at 3.09 Å", "from_the_defect_Å": 3.34, "in_the_perfect_film": "O at 1.80, 1.81, 1.89 and 1.90 Å; nearest metal Ga at 3.04 Å", "moved_from_there_Å": 0.15, "in_the_perfect_film_in_r²SCAN": {"C_Q_MHz": 25.4, "η": 0.23}, "C_Q_MHz": {"r²SCAN": 28.1, "LAK": 28.1, "HSE06": 29.2}, "η": {"r²SCAN": 0.08, "LAK": 0.09, "HSE06": 0.08}}], "other_atoms_within_4_Å": {"columns": "the atom (and its neighbours), its distance from the defect in Å, C_Q in MHz in the perfect film in r²SCAN, the same here in r²SCAN, LAK and HSE06, and η here in r²SCAN", "rows": ["O 87 (Ga3) 1.77 4.04 4.16 3.75 4.43 0.65", "Ga 16 (5 O, was 6 O) 2.38 26.1 21.0 21.0 21.7 0.91", "Ga 59 (5 O, was 4 O) 2.84 -20.1 -15.2 -15.3 -15.8 0.67", "O 92 (Ga3) 2.85 4.95 4.76 4.47 4.87 0.38", "O 83 (InGa2) 2.87 5.50 5.09 4.69 5.32 0.68", "O 127 (Ga3) 2.89 5.12 4.91 4.56 5.12 0.31", "O 120 (Ga2Zn) 2.92 3.74 3.64 3.51 3.73 0.45", "O 152 (Ga3Zn, was Ga2Zn) 2.92 3.88 -2.54 -2.37 -2.68 0.95", "O 132 (Ga3) 2.93 4.70 4.74 4.52 4.88 0.39", "Ga 33 (5 O, was 4 O) 2.94 24.1 -32.1 -32.3 -33.5 0.40", "Ga 42 (5 O, was 4 O) 3.18 13.3 16.7 16.9 17.4 0.36", "O 167 (InGa2) 3.20 5.20 5.21 4.89 5.42 0.66", "Ga 35 (4 O) 3.37 20.3 21.7 21.8 22.5 0.21", "O 135 (Ga3) 3.43 6.70 5.83 5.58 5.96 0.32", "O 107 (In2GaZn) 3.52 2.04 2.51 2.26 2.72 0.40", "O 104 (In2Ga2) 3.54 3.81 3.34 3.08 3.54 0.88", "Ga 47 (4 O) 3.56 12.7 -19.9 19.9 -20.6 1.00", "Ga 26 (5 O) 3.62 -13.3 -15.4 -15.6 -16.0 0.44", "O 161 (InGa2) 3.78 4.92 4.30 4.08 4.46 0.70", "Ga 49 (4 O) 3.79 -16.6 14.3 14.6 14.7 0.71", "O 105 (InGa2) 3.86 3.29 3.41 3.09 3.66 0.55", "Ga 37 (6 O) 3.98 -26.1 -21.5 -21.9 -22.2 0.10", "In 2 (5 O) 3.99 120 105 103 112 0.41"]}, "run_times": ["r²SCAN ground state, with core levels and field gradients, in VASP, 2 runs (173 to 174 atoms): 600 to 799 s each on 16 vCPUs (AMD EPYC, Intel Xeon).", "LAK ground state, with core levels and field gradients, in VASP (173 atoms): 773 s on 16 vCPUs (Intel Xeon).", "HSE06 ground state, with core levels and field gradients, in VASP (173 atoms): 3,399 s on 16 vCPUs (Intel Xeon)."]}